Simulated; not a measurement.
{"formula": "RbNa2NbO4", "space_group": "I-42m", "property": "orbital make-up of the electronic states", "method": {"name": "r²SCAN, with Löwdin's projections of the states", "program": "our DFT code", "known_error": "In our tests on 61 crystals, our DFT code and VASP agreed within 0.05 eV on a centre and 1 point on a share nine times in ten, but another choice of orbitals often changes a share by 10 to 60% of itself, and typically moves a centre by 0.1 eV, or by 0.3 for an early metal's d and 0.7 for a metal's p."}, "notes": ["Our DFT code projects the states on free atoms' orbitals, made orthogonal by Löwdin's method, and our own script averages over energy, so counts and shares are approximate.", "A shell's centre is the mean energy of the middle 80% of its filled states, over all its element's atoms, and its marks are the means around their 10% and 90% points. Its count includes its share of the bonds, so a formally empty shell has one too.", "What a shell has below the lowest energy that is counted, as in the 2s bands of N, O and F, is left out, so its count can be short.", "Energies are from the valence-band top, and states are counted down to −12 eV, or −17 for Rb 4p. A shell may have gaps between its marks, so its centre is a mean and needn't be a level. Weight in a distant band can pull a mark far out, and the centre too.", "The shares of the highest filled and the lowest empty state are means over any states that are degenerate with them. Those within 0.3 eV can differ, since a flatter band nearby can outweigh that state.", "These states are calculated without spin–orbit coupling, which would split Rb 4p.", "The remaining notes are on the crystal's structure and ground state.", "In a wide-gap oxide of Ti, V, Nb, Ta, Mo or W, the gap in r²SCAN is typically 0 to 15% below the measured edge of absorption, by our tests."], "caution": "Some of these results are doubtful; see the notes after them.", "values": {"filled_shells": {"Rb 4p": {"electrons_per_atom": 6.0, "centre_eV": -8.46, "lower_mark_eV": -8.5, "upper_mark_eV": -8.4}, "Nb 4d": {"electrons_per_atom": 2.7, "centre_eV": -2.15, "lower_mark_eV": -2.5, "upper_mark_eV": -1.9}, "O 2p": {"electrons_per_atom": 5.0, "centre_eV": -0.99, "lower_mark_eV": -2.3, "upper_mark_eV": -0.1}}, "shares_within_0.3_eV_of_the_valence_band_top_percent": {"O 2p": 97, "the rest": 3}, "shares_within_0.3_eV_of_the_conduction_band_bottom_percent": {"Nb 4d": 2, "O 2p": 1, "the rest": 97}, "shares_of_the_highest_filled_state_percent": {"O 2p": 97, "the rest": 3}, "shares_of_the_lowest_empty_state_percent": {"O 2p": 1, "the rest": 99}}, "structure": {"cell": {"a": 5.923, "c": 7.642}, "sites": [["Rb", "2a", 0, 0, 0], ["Na", "4d", 0, 0.5, 0.25], ["Nb", "2b", 0, 0, 0.5], ["O", "8i", 0.1814, 0.1814, 0.3603]], "relaxed_in": "r²SCAN", "starting_structure": "a calculated one from the Alexandria database"}, "ground_state": {"method": "r²SCAN", "program": "our DFT code", "energy_above_hull_meV_per_atom": 20, "magnetic_order": "none"}, "notes_on_the_results": {"notes": ["The highest energy at which Rb 4p holds most of the states is −8.34 eV, and the next band begins 5.65 eV above that.", "The rest of the states lies in shells that aren't named, such as most elements' outer s, or in no orbital, as between the atoms. At the conduction-band bottom it is so large that the named shells are a poor description. Most metals' empty p shells aren't projected on, so their neighbours' counts and shares take in part of that weight."]}, "run_times": {"this_property": ["Our DFT code, r²SCAN single point with density of states (8 atoms, 6×6×6 k-mesh, 13×13×13 k-mesh for the density of states): 8 s on 16 vCPUs (AMD EPYC)."]}}